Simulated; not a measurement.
{"formula": "Ca3ScSe4", "space_group": "P4/mmm", "property": "electric field gradients and quadrupole couplings", "method": {"name": "r²SCAN", "program": "dft", "known_error": "In our tests on 74 crystals, 83 quadrupole couplings of various elements lay typically 10% from the measured ones, and within 25% four times in five, though small ones can be far off."}, "notes": ["The gradients are for atoms at rest. Vzz is the tensor's principal value of largest size. A coupling is the size of eQVzz/h, for the isotope's tabulated quadrupole moment Q (Stone, IAEA, INDC(NDS)-0833, 2021). A site's number counts its element's sites in the structure's order."], "structure": {"cell": {"a": 4.102, "c": 11.623}, "sites": [["Ca", "1a", 0, 0, 0], ["Ca", "2h", 0.5, 0.5, 0.2542], ["Sc", "1b", 0, 0, 0.5], ["Se", "1c", 0.5, 0.5, 0], ["Se", "1d", 0.5, 0.5, 0.5], ["Se", "2g", 0, 0, 0.2602]], "relaxed_in": "r²SCAN", "starting_structure": "a calculated one from the Open Quantum Materials Database"}, "values": {"sites": {"Ca1": {"Vzz_1e21_V_per_m2": 1.75, "asymmetry": 0.0, "isotope": "43Ca", "quadrupole_coupling_size_MHz": 1.72, "highest_NQR_line_MHz": 0.369}, "Ca2": {"Vzz_1e21_V_per_m2": 0.1, "asymmetry": 0.0, "isotope": "43Ca", "quadrupole_coupling_size_MHz": 0.1, "highest_NQR_line_MHz": 0.022}, "Sc": {"Vzz_1e21_V_per_m2": -1.69, "asymmetry": 0.0, "Vzz_axis": "along c (towards a neighbouring Se)", "isotope": "45Sc", "quadrupole_coupling_size_MHz": 9.0, "highest_NQR_line_MHz": 1.93}, "Se1": {"Vzz_1e21_V_per_m2": 1.33, "asymmetry": 0.0}, "Se2": {"Vzz_1e21_V_per_m2": -9.63, "asymmetry": 0.0}, "Se3": {"Vzz_1e21_V_per_m2": 4.99, "asymmetry": 0.0}}}, "ground_state": {"method": "r²SCAN", "program": "dft", "energy_above_hull_meV_per_atom": 56, "magnetic_order": "none"}, "notes_on_the_results": {"notes": ["At Ca1, Ca2, Se1, Se2 and Se3, a coarser mesh of k-points may change the gradient by up to a quarter, or by 0.04 × 10²¹ V/m² where it is small."]}, "run_times": {"this_property": ["r²SCAN single point with electric field gradients (8 atoms, 1,960 k-points): 12 s on 16 vCPUs (AMD EPYC).", "r²SCAN single point with electric field gradients (8 atoms, 968 k-points): 18 s on 4 vCPUs (AMD EPYC).", "Together these used 4.4 vCPU-minutes."]}}